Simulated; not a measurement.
{"formula": "Cu2MgSnSe4", "space_group": "I-4", "property": "point defect", "of": {"defect": "Cu on Mg's site"}, "method": {"name": "HSE06 supercell at one k-point, with the atoms held where r²SCAN left them after a search in PBEsol, and corrected for its size", "program": "VASP 6.6.1, with our DFT code for the band gap and the permittivities, our DFT code for the step to the valence-band top, and pydefect 0.10.1 for the correction", "known_error": "This sort of defect wasn't checked systematically, but donors' levels deeper than 0.1 eV were 0.3 eV from measured ones on average, and anion vacancies' 0.5 eV. Any check of this hybrid's levels against measurement, here or in the notes, used r²SCAN's step from the supercell's highest filled level to the valence-band top. None was repeated with the hybrid's own step, which is used here. That step is calculated in our DFT code, and is taken to be the same in VASP."}, "notes": ["Charges from +1 to −3 were calculated, in a supercell of 48 atoms whose images lie 10.8 Å apart. There, at one mean-value k-point, away from Γ, VASP relaxed 15 defect structures with PBEsol, and then, with r²SCAN, the best at each charge that the defect held. A relaxation stops, often at its first step in the second functional, once it is predicted to gain under 4 meV more in the first or 8 meV in the second, and that gain is counted. One that runs out of steps may have up to 50 meV left. The size correction (after Kumagai and Oba) uses a static permittivity of 12.0 to 12.1 by axis, from our DFT code's perturbation theory with r²SCAN. That functional gives this crystal a direct gap of only 0.27 eV, so the permittivity is a rough one, from a coarse k-mesh that avoids the points of high symmetry.", "Where Cu has a partly filled d or f shell, its levels are less sure, since its structures and spins come from semilocal functionals, and a hybrid too can misplace such a shell.", "Only the nearest neighbours are listed, so longer bonds may be left out.", "The remaining notes are on the crystal's structure and ground state.", "r²SCAN puts Cu's and Ag's filled d levels too high, so such a compound's gap is typically 0.6 to 1.1 eV too narrow, and can close."], "values": {"host_band_gap_eV": 0.97, "stable_charges": [0, -1], "transition_levels": [{"charges": "0/-1", "above_valence_band_eV": 0.25, "below_conduction_band_eV": 0.72}]}, "structure": {"cell": {"a": 5.754, "c": 11.597}, "sites": [["Cu", "2a", 0, 0, 0], ["Cu", "2c", 0, 0.5, 0.25], ["Mg", "2b", 0, 0, 0.5], ["Sn", "2d", 0, 0.5, 0.75], ["Se", "8g", 0.2267, 0.25, 0.1239]], "relaxed_in": "r²SCAN", "starting_structure": "a calculated one from the Open Quantum Materials Database"}, "ground_state": {"method": "r²SCAN", "program": "our DFT code", "energy_above_hull_meV_per_atom": 21, "magnetic_order": "none"}, "notes_on_the_results": {"notes": ["VASP then ran HSE06 on three of the defect's structures and on the perfect cell, with the atoms held. Those are the states that were stable in r²SCAN or might become so, with any other spin that lay lowest in PBEsol but that neither of the two could hold, and the hybrid hasn't tested any other charge. The valence-band top is the perfect cell's highest level, moved by HSE06's own step from its k-point to the true top, and the gap of 1.0 eV is HSE06's by our DFT code. These values leave out spin–orbit coupling, which narrows the ground state's gap by 0.03 eV. The step from the perfect cell's highest filled level to the valence-band top is 0.28 eV, by two HSE06 runs in our DFT code on r²SCAN's structures: the perfect supercell at its one k-point, and the crystal's own cell on a k-mesh. Having only one k-point shifts that level, usually downwards through the exact exchange, and counting the step from it cancels that error.", "As the Fermi level rises through the gap, the defect's charge goes from 0 to −1. (0/−1) lies 0.25 eV above the valence-band top and 0.72 eV below the conduction-band bottom. No positive state was found to be stable in the gap (though the crossing (+1/0) lies only 0.18 eV inside the valence band).", "Counting from the valence-band top, the study from r²SCAN's energies, in the same gap, has (0/−1) at 0.68 eV. Not all of that study's levels are settled.", "At a charge of −1, it has 4 Se at 2.42 Å, where Mg had 4 Se at 2.57 Å. At a charge of 0, with one unpaired electron and 55% of the atoms' spin on three Cu and two Se, it has 4 Se at 2.43 Å, where Mg had 4 Se at 2.57 Å."]}, "run_times": {"this_property": ["Our DFT code, r²SCAN single point (8 atoms, 4×4×4 k-mesh): 11 s on 4 vCPUs (AMD EPYC).", "Our DFT code, HSE06 single point with band energies, 2 runs (8 atoms, 75 k-points): 57 s (bands at 1 k-point) and 78 s (bands at 3 k-points) on 16 vCPUs (AMD EPYC).", "Our DFT code, HSE06 single point (8 atoms, 75 k-points): 39 s on 16 vCPUs (AMD EPYC).", "Our DFT code, r²SCAN single point with band energies (8 atoms, 5×5×5 k-mesh, bands at 4 k-points): 13 s on 4 vCPUs (AMD EPYC).", "Our DFT code, r²SCAN DFPT permittivity and Born charges with their ground state (8 atoms, 4×4×4 k-mesh): 3.1 min on 16 vCPUs (AMD EPYC).", "Our DFT code, r²SCAN DFPT Γ-point phonons with their ground state (8 atoms, 4×4×4 k-mesh): 12 min on 16 vCPUs (AMD EPYC).", "pydefect, finite-size charge corrections, 18 runs: 2 to 3 s each on 4 vCPUs (AMD EPYC), summing to 42 s.", "Our DFT code, HSE06 single point of the perfect supercell for the step to the valence-band top (48 atoms, 1 k-point): 30 s on 16 vCPUs (Intel Xeon).", "Our DFT code, HSE06 single point with band edges for the step to the valence-band top (8 atoms, 125 k-points): 35 s on 16 vCPUs (Intel Xeon).", "Its runs, timed or not, include those on the perfect crystal, and the semilocal search for the defect's structures."]}}